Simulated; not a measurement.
{"material": "amorphous SiO₂/largely crystalline HfO₂ with an oxide layer of 75% Sc and 25% Zr", "family": "dipole layers between amorphous silica and largely crystalline hafnia", "design": {"dopant": "Sc", "codopant": "Zr", "share": 25}, "added_cations_1e14_per_cm2": {"Sc": 5.44, "Zr": 1.81}, "method": "Learned potentials made this structure. NEP89 quenched the two films, and PET-MAD relaxed them, and then, with every mass set to 25 u, melted the middle of the stack at 5000 K, held it at 3200 K for 4.5 ps, cooled it to 1400 K in 9 ps and then to 100 K, and relaxed it. r²SCAN at 500 eV (PAW, Γ point, dipole correction) then relaxed it for up to 12 steps, towards 0.12 eV/Å. Atoms tagged 0 stayed where the potentials put them, and those tagged 2 moved as one body. The undoped stacks' and crystalline oxides' values were calculated beforehand in the DFT code, with the same PAW files. A threshold shift is the vacuum step of a blank, which is the same stack with a layer of HfO₂, less this stack's.", "check_against_measurements": "This method missed its check: for six elements, differences between mean shifts were 0.32 V off, where 0.25 was allowed and predicting no change gives 0.44. That supports a large change's direction, and not its size. The other quantities are unchecked. Measured with Sc alone, in other stacks: −0.05 V for a whole film of its oxide, with fixed charge taken out (Adachi et al., ECS Transactions 11(4), 157, 2007). No measured shift was compared for Zr.", "limits": "There is no silicon channel, gate metal or fixed charge, and the layer was put at the interface by hand. The potentials have no explicit long-range electrostatics. PET-MAD's energies favour large dipoles more than r²SCAN's do, so it probably exaggerates differences between layers. The slab's free faces can set its gap. The melt's height is fixed by an assumed volume for each oxide, which the added thickness mostly repeats.", "note": "This is one small glass. Its step scatters from glass to glass by 0.6 to 1.2 V, depending on the layer, so only the mean of many is a prediction. A state's shares are as the DFT code divides it among the atoms, and another division would give other shares.", "zero_of_the_shifts": "The blank only adds HfO₂ to HfO₂, which should shift nothing, yet its vacuum step lies 0.26 ± 0.05 V from that of the stack with no layer, for an unknown cause. So the zero of these shifts is unsure by about that much, and those from the blank were mostly more negative than the measured ones. This layer's mean shift is negative from the blank and positive from the stack with no layer, so the calculation doesn't show which way it moves a threshold.", "threshold_shift_of_all_cells_V": {"mean": -0.124, "standard_error": 0.065, "cells": 127, "mean_from_the_stack_with_no_layer": 0.14}, "r2SCAN": {"vacuum_step_hafnia_less_silica_eV": -0.335, "slab_gap_eV": 3.877, "highest_filled_state_shares": {"Si": 0.0, "O": 0.93, "Hf": 0.06, "Sc": 0.0, "Zr": 0.0}, "lowest_empty_state_shares": {"Si": 0.03, "O": 0.25, "Hf": 0.07, "Sc": 0.63, "Zr": 0.02}, "threshold_shift_V": -0.931, "largest_force_left_eV_per_angstrom": 0.039, "dopants": {"Sc": {"effective_coordination_number": 4.52, "oxygen_bond_angstrom": 2.068, "share_of_its_oxygens_on_Si": 0.59, "share_of_its_oxygens_on_Hf": 0.59}, "Zr": {"effective_coordination_number": 3.84, "oxygen_bond_angstrom": 1.978, "share_of_its_oxygens_on_Si": 0.29, "share_of_its_oxygens_on_Hf": 0.57}}, "Si_O_Si_bridges": 39, "oxygens_on_one_Si": 18, "O_O_bonds": 0}, "structure_from_the_learned_potentials": {"cell_angstrom": [10.5, 10.5, 29.0], "elements": "Si O Si O O O O O O Si O O Si O O O Si O O O Si O O O Si O O O O O Si O Si Si Si Si Si Si O O O O O Si Si O O O Si O O Si O Si Si O O Si O Si O O O O Si O O O O O Si O O O O Hf O O O O Hf O O Hf O Hf Hf O O O O O Hf O Hf O Hf O Hf Hf Hf O Hf O Hf O Hf O Hf O O Hf O O Hf O Hf O O O O O O Hf Hf Hf Hf O O O O Hf O O O O O O O O O Hf O O O O O O O O Sc Sc O Zr Sc O O Sc O O Sc Sc O Zr O", "tags": "110101100111101110000000111110101111000111001001001010011001101110010001122221121222121211112112111212122211222112112211121112211222222211112212111111111111111111111", "positions_angstrom": [[0.721, 5.598, 12.848], [3.866, 2.339, 11.421], [9.562, 9.841, 6.583], [9.867, 6.24, 12.225], [8.583, 8.67, 5.975], [4.073, 4.385, 16.859], [1.494, 1.369, 12.071], [3.155, 3.699, 8.138], [9.185, 4.072, 5.878], [3.176, 6.761, 11.106], [3.074, 0.327, 10.038], [9.7, 0.576, 11.298], [7.643, 7.92, 9.805], [2.905, 9.26, 7.871], [2.544, 6.97, 17.761], [5.843, 3.356, 10.123], [2.43, 9.445, 9.442], [1.441, 1.63, 7.574], [7.373, 2.01, 6.058], [2.531, 6.176, 7.588], [7.741, 3.559, 6.509], [5.068, 5.57, 7.868], [2.299, 7.861, 5.648], [6.284, 1.317, 8.329], [2.066, 8.239, 16.822], [1.556, 2.65, 9.922], [8.955, 8.811, 10.041], [7.615, 4.956, 12.585], [7.461, 10.336, 12.175], [8.574, 0.166, 7.6], [7.977, 8.615, 14.463], [7.752, 3.458, 8.165], [6.39, 9.135, 12.115], [6.923, 2.546, 9.222], [5.298, 3.052, 11.655], [7.909, 1.325, 11.814], [7.122, 0.737, 7.073], [2.515, 6.272, 5.971], [0.587, 4.054, 7.594], [0.608, 8.003, 16.148], [5.129, 4.194, 12.746], [3.426, 5.59, 9.983], [2.121, 0.061, 5.67], [1.067, 1.28, 6.005], [8.674, 5.45, 11.443], [4.037, 5.784, 5.494], [10.129, 0.573, 5.671], [0.836, 9.727, 9.595], [3.575, 5.255, 8.423], [0.416, 9.106, 7.095], [6.472, 2.111, 12.358], [7.108, 8.424, 6.674], [8.886, 2.178, 12.876], [5.492, 5.781, 6.308], [1.964, 9.177, 6.545], [6.38, 8.567, 10.601], [6.767, 9.501, 15.056], [1.657, 3.068, 8.31], [7.347, 8.009, 8.234], [2.563, 1.6, 10.889], [7.89, 6.433, 10.392], [6.373, 9.893, 6.515], [2.828, 8.142, 10.304], [1.96, 6.238, 12.053], [10.178, 9.574, 10.708], [0.985, 2.749, 5.296], [1.237, 5.369, 5.422], [7.962, 1.866, 10.271], [6.233, 7.219, 6.042], [6.572, 4.59, 5.982], [0.334, 4.105, 5.993], [0.727, 5.646, 14.474], [9.118, 9.369, 17.726], [2.378, 8.252, 21.884], [0.615, 3.318, 23.699], [4.127, 7.138, 22.17], [5.872, 5.731, 21.685], [0.537, 1.725, 20.059], [1.882, 9.775, 17.342], [7.631, 0.511, 23.635], [5.773, 0.131, 19.543], [4.123, 3.322, 23.697], [0.621, 0.509, 23.641], [4.121, 1.887, 22.172], [4.16, 6.968, 20.103], [0.627, 7.135, 22.177], [9.587, 5.642, 19.541], [7.619, 3.321, 23.695], [9.119, 3.839, 18.745], [5.9, 6.764, 17.864], [7.631, 9.383, 19.849], [5.681, 1.54, 17.944], [9.369, 4.471, 23.272], [7.105, 2.132, 15.681], [5.696, 5.682, 19.615], [2.365, 0.474, 21.687], [9.422, 0.099, 19.546], [3.838, 4.559, 19.565], [6.104, 0.485, 16.189], [2.369, 4.47, 23.272], [0.511, 2.879, 18.33], [5.871, 3.002, 21.877], [0.278, 0.073, 13.278], [4.119, 5.762, 23.638], [0.617, 1.884, 22.17], [4.133, 8.57, 23.698], [7.632, 8.118, 18.274], [0.594, 6.942, 20.083], [5.872, 4.472, 23.266], [7.626, 8.571, 23.696], [5.877, 8.254, 21.875], [2.333, 0.274, 19.483], [0.962, 4.608, 19.283], [9.37, 5.731, 21.691], [2.376, 6.045, 19.604], [8.93, 4.172, 15.05], [9.38, 9.723, 23.268], [9.38, 8.252, 21.883], [4.016, 9.737, 19.462], [0.231, 1.35, 14.97], [7.645, 1.531, 19.871], [0.632, 8.567, 23.704], [9.16, 6.582, 17.844], [4.216, 3.003, 18.375], [0.182, 3.383, 14.796], [7.622, 1.887, 22.166], [5.88, 9.72, 23.267], [7.613, 6.636, 19.936], [0.66, 9.714, 19.702], [5.874, 0.478, 21.685], [7.618, 5.763, 23.644], [7.627, 7.138, 22.171], [4.124, 0.511, 23.64], [2.368, 2.999, 21.887], [9.375, 0.477, 21.68], [2.363, 5.726, 21.689], [0.679, 3.922, 12.747], [6.278, 9.589, 17.721], [4.347, 0.493, 15.366], [0.761, 3.829, 16.564], [0.621, 5.76, 23.649], [2.378, 9.72, 23.272], [4.224, 1.718, 20.068], [9.369, 3.005, 21.878], [6.211, 3.949, 18.765], [0.254, 8.959, 12.061], [9.691, 1.322, 17.799], [9.318, 9.597, 14.446], [1.951, 9.85, 13.982], [5.427, 6.228, 14.867], [7.62, 2.654, 18.219], [5.866, 6.03, 12.991], [2.406, 1.979, 18.178], [4.465, 6.255, 16.504], [9.887, 6.346, 15.929], [4.962, 9.563, 12.684], [7.204, 8.017, 13.06], [10.342, 2.723, 11.297], [4.458, 6.962, 12.024], [9.36, 4.233, 10.646], [7.462, 3.297, 14.045], [10.417, 10.145, 16.448], [3.36, 8.058, 15.754], [3.79, 9.486, 14.299], [8.333, 7.328, 15.342]]}, "structure_after_r2SCAN": {"cell_angstrom": [10.5, 10.5, 29.0], "elements": "Si O Si O O O O O O Si O O Si O O O Si O O O Si O O O Si O O O O O Si O Si Si Si Si Si Si O O O O O Si Si O O O Si O O Si O Si Si O O Si O Si O O O O Si O O O O O Si O O O O Hf O O O O Hf O O Hf O Hf Hf O O O O O Hf O Hf O Hf O Hf Hf Hf O Hf O Hf O Hf O Hf O O Hf O O Hf O Hf O O O O O O Hf Hf Hf Hf O O O O Hf O O O O O O O O O Hf O O O O O O O O Sc Sc O Zr Sc O O Sc O O Sc Sc O Zr O", "tags": "110101100111101110000000111110101111000111001001001010011001101110010001122221121222121211112112111212122211222112112211121112211222222211112212111111111111111111111", "positions_angstrom": [[0.821, 5.699, 12.794], [3.91, 2.383, 11.458], [9.562, 9.841, 6.583], [9.987, 6.316, 12.112], [8.583, 8.67, 5.975], [4.218, 4.513, 16.723], [1.539, 1.432, 12.055], [3.155, 3.699, 8.138], [9.185, 4.072, 5.878], [3.274, 6.825, 11.07], [3.124, 0.379, 10.03], [9.748, 0.642, 11.25], [7.694, 7.98, 9.793], [2.905, 9.26, 7.871], [2.649, 7.103, 17.657], [5.849, 3.375, 10.111], [2.468, 9.496, 9.438], [1.441, 1.63, 7.574], [7.373, 2.01, 6.058], [2.531, 6.176, 7.588], [7.741, 3.559, 6.509], [5.068, 5.57, 7.868], [2.299, 7.861, 5.648], [6.284, 1.317, 8.329], [2.179, 8.387, 16.739], [1.597, 2.677, 9.916], [9.027, 8.846, 9.99], [7.739, 5.023, 12.568], [7.535, 10.399, 12.162], [8.574, 0.166, 7.6], [8.03, 8.721, 14.407], [7.752, 3.458, 8.165], [6.447, 9.216, 12.072], [6.918, 2.552, 9.215], [5.351, 3.096, 11.665], [7.975, 1.381, 11.783], [7.122, 0.737, 7.073], [2.515, 6.272, 5.971], [0.587, 4.054, 7.594], [0.724, 8.158, 16.059], [5.217, 4.273, 12.72], [3.431, 5.612, 9.974], [2.121, 0.061, 5.67], [1.067, 1.28, 6.005], [8.762, 5.513, 11.399], [4.037, 5.784, 5.494], [10.129, 0.573, 5.671], [0.882, 9.797, 9.567], [3.575, 5.255, 8.423], [0.416, 9.106, 7.095], [6.54, 2.167, 12.346], [7.108, 8.424, 6.674], [8.953, 2.256, 12.818], [5.492, 5.781, 6.308], [1.964, 9.177, 6.545], [6.446, 8.68, 10.55], [6.798, 9.6, 14.969], [1.657, 3.068, 8.31], [7.347, 8.009, 8.234], [2.618, 1.651, 10.889], [7.92, 6.497, 10.396], [6.373, 9.893, 6.515], [2.884, 8.197, 10.284], [2.098, 6.347, 12.077], [10.222, 9.64, 10.68], [0.985, 2.749, 5.296], [1.237, 5.369, 5.422], [7.975, 1.887, 10.236], [6.233, 7.219, 6.042], [6.572, 4.59, 5.982], [0.334, 4.105, 5.993], [0.806, 5.77, 14.409], [9.216, 9.523, 17.647], [2.496, 8.422, 21.787], [0.733, 3.489, 23.602], [4.244, 7.308, 22.074], [5.99, 5.902, 21.588], [0.662, 1.904, 19.973], [2.008, 9.915, 17.275], [7.749, 0.682, 23.539], [5.882, 0.303, 19.462], [4.24, 3.493, 23.601], [0.739, 0.68, 23.545], [4.238, 2.058, 22.076], [4.28, 7.126, 20.0], [0.744, 7.306, 22.081], [9.706, 5.796, 19.46], [7.736, 3.491, 23.598], [9.235, 4.001, 18.626], [6.026, 6.902, 17.766], [7.741, 9.534, 19.78], [5.783, 1.69, 17.846], [9.487, 4.641, 23.176], [7.264, 2.236, 15.668], [5.809, 5.832, 19.524], [2.483, 0.645, 21.591], [9.517, 0.26, 19.464], [3.952, 4.733, 19.434], [6.199, 0.614, 16.123], [2.486, 4.64, 23.176], [0.631, 3.046, 18.267], [5.988, 3.173, 21.781], [0.359, 0.129, 13.253], [4.237, 5.932, 23.542], [0.734, 2.055, 22.074], [4.251, 8.741, 23.602], [7.739, 8.267, 18.21], [0.708, 7.108, 19.984], [5.99, 4.642, 23.17], [7.744, 8.741, 23.6], [5.995, 8.425, 21.779], [2.447, 0.448, 19.396], [1.074, 4.773, 19.207], [9.488, 5.901, 21.595], [2.488, 6.211, 19.523], [9.068, 4.228, 14.984], [9.498, 9.894, 23.172], [9.498, 8.423, 21.787], [4.131, 9.91, 19.378], [0.333, 1.463, 14.901], [7.768, 1.692, 19.75], [0.749, 8.738, 23.608], [9.285, 6.751, 17.772], [4.336, 3.163, 18.269], [0.339, 3.498, 14.758], [7.74, 2.057, 22.07], [5.997, 9.89, 23.171], [7.728, 6.794, 19.849], [0.766, 9.901, 19.613], [5.992, 0.648, 21.588], [7.736, 5.934, 23.548], [7.744, 7.308, 22.075], [4.241, 0.682, 23.544], [2.486, 3.169, 21.79], [9.493, 0.648, 21.584], [2.481, 5.897, 21.592], [0.777, 4.026, 12.681], [6.39, 9.742, 17.644], [4.448, 0.668, 15.286], [0.908, 4.0, 16.499], [0.738, 5.93, 23.553], [2.496, 9.891, 23.176], [4.351, 1.896, 19.97], [9.487, 3.176, 21.782], [6.325, 4.1, 18.66], [0.313, 9.028, 12.028], [9.847, 1.462, 17.704], [9.354, 9.717, 14.388], [2.042, 9.943, 13.952], [5.518, 6.395, 14.774], [7.731, 2.818, 18.081], [5.982, 6.113, 12.926], [2.526, 2.147, 18.087], [4.576, 6.397, 16.425], [10.008, 6.518, 15.877], [5.012, 9.667, 12.598], [7.268, 8.096, 13.005], [10.398, 2.797, 11.295], [4.617, 7.026, 11.889], [9.41, 4.282, 10.591], [7.59, 3.378, 14.01], [10.533, 10.332, 16.422], [3.479, 8.211, 15.682], [3.9, 9.635, 14.254], [8.413, 7.436, 15.274]]}, "run_times": ["melt and quench of 2 cells with the learned potential PET-MAD, 64 runs (165 atoms): 1,986 to 4,777 s each on 4 vCPUs (AMD EPYC, Intel Xeon).", "r²SCAN relaxation, 128 runs (165 atoms): 116 to 967 s each on 16 vCPUs (AMD EPYC, Intel Xeon).", "HSE06 single point, 4 runs (165 atoms): 430 to 681 s each on 16 vCPUs (AMD EPYC)."]}